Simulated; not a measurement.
{"material": "rutile TiO₂ with 1 Er for Ti and 1 interstitial H in 8 formula units, in the lowest arrangement found, stress-free", "wanted": "its permittivity, soft modes and gap, as a capacitor's dielectric", "series": ["rutile TiO₂ with 1 M for Ti and 1 interstitial H in 8 formula units, in the lowest arrangement found, stress-free: M changes", "rutile TiO₂ with n times 1 Er for Ti and 1 interstitial H, in the lowest arrangement found, stress-free: the share changes", "rutile TiO₂ with 1 Er for Ti in 8 formula units, made neutral, in the lowest arrangement found, stress-free: what makes it neutral changes"], "method": "Plane-wave PAW DFT in VASP 6.6.1 (a patched build, r10), at 0 K and without spin, in a neutral periodic cell, Ti₇ErHO₁₆. It has a cutoff of 600 eV, mostly the GW potentials, a correction for Pulay stress, and 16 k-points, moved a quarter of a step off Γ. The 4f shell of Er is held in the core. The learned potential PET-MAD relaxed all 5 distinct arrangements of the added and missing atoms. It then searched for distortions from 184 shaken starts, and PBEsol relaxed its lowest 2 minima and went on from the lowest. The arrangements had two searches, of which the second and longer favoured symmetric ones, and replaced the first only if PBEsol put it 3 meV per formula unit lower. Each functional relaxed the atoms and the lattice itself, and went on downhill wherever a vibration at Γ was unstable, alone or with a strain, whose stiffness was taken from the learned potential. So only distortions with this cell's period were tried. Force constants are by central differences: along all 72 directions in PBEsol, and along the soft and polar ones (11 in r²SCAN+rVV10 and 13 in the LDA) in the others, with PBEsol's between the rest. Optical permittivities and Born charges are by perturbation theory, which VASP doesn't have for meta-GGAs. So each permittivity that is labelled r²SCAN+rVV10 has that functional's structure and forces, but PBEsol's optical part and Born charges on that structure. For fields of 1 MV/cm, the atoms are relaxed at fixed strain under the field's forces on their zero-field Born charges, with the symmetry that the field leaves. Gaps are on a finer mesh through Γ. A hybrid's is for the r²SCAN+rVV10 structure, as PBEsol's gap there plus the hybrid's change from it on a coarse mesh. The dielectric-dependent hybrid is PBE0 with its share of exact exchange set to 1 over PBEsol's mean optical permittivity there.", "definitions": "Permittivities are relative and at fixed strain, for one domain with classical ions at 0 K, and have no part from moving walls, hopping defects or carriers. a, b and c are the conventional axes of the ideal rutile structure, as this cell deforms them. Where it shears them, values along a, b and c are along the three perpendicular directions that lie nearest to them. A mean is a third of the trace. A numerical range is for every force constant being 0.1 eV/Å² stiffer or softer, and a permittivity is given as over a value where a direction that carries a dipole is too flat to resolve. The permittivity between two fields is the change in electric displacement over the change in field, each applied to the relaxed cell. An axis's soft mode is the lowest transverse vibration that gives at least a tenth of the ions' permittivity along it, or else the one that gives most. Where several give about a tenth, a slight change in the forces can change which that is. A negative frequency is an imaginary one. A polar distortion is one that allows a polarisation which the ions on their ideal sites wouldn't, and may be only a dopant's off-centring. Shifts are from the nearest ideal sites, less the anions' mean shift. Their polarisation has no part from the electrons, and includes that of the atoms that move around a dopant or vacancy, which isn't ferroelectricity. Space groups hold within 0.012 Å, and coordinations are Hoppe's effective ones. A cell's framework is the bonds of the cations on Ti's sites, up to 1.3 times each one's mean length. The cell counts as its phase while it keeps most of the ideal framework's bonds, gains few others, and keeps roughly its shape, so it may be tilted, distorted, or rebuilt around a dopant.", "known_errors": ["Against measurements, where the first method is judged by marks that were set beforehand. In these checks alone, a cell with any polar distortion counts as having a 1/ε of 0, since none of the measured crystals is ferroelectric.", "1/ε of rutile, anatase, SnO₂ and GeO₂ at room temperature, in r²SCAN+rVV10, PBEsol and the LDA: 7 values are off by a mean 27%, 31% and 21%, or with signs −23%, −31% and −19% (mark 20%). That misses.", "1/ε of rutile, titanates and BaZrO₃ under 50 K, in r²SCAN+rVV10, PBEsol and the LDA: 6 values are off by a mean 32%, 49% and 31%, or with signs −27%, −49% and −2.7% (mark 20%). That misses.", "1/ε between undoped oxides or their axes, in r²SCAN+rVV10, PBEsol and the LDA: 20 changes are off by 23%, 24% and 26% of their mean size (mark 50%); the sign is right in 20, 20 and 20 of 20 (mark 80%). That passes. Scored again afterwards, with each polar cell's own permittivity: 20 changes are off by 24%, 26% and 26% of their mean size; the sign is right in 20, 19 and 20 of 20.", "1/ε with doping or alloying, in rutile, perovskites and MgO, where Al in rutile has only a sign, in r²SCAN+rVV10, PBEsol and the LDA: 7 changes are off by 132%, 122% and 136% of their mean size (mark 50%); the sign is right in 8, 5 and 7 of 10 (mark 80%). That misses. Scored again afterwards, with each polar cell's own permittivity: 7 changes are off by 62%, 72% and 63% of their mean size; the sign is right in 8, 6 and 7 of 10.", "SrTiO₃'s permittivity between ±1 MV/cm at room temperature, from a fit that is probably extrapolated, and which of two directions in rutile a field lowers more, in r²SCAN+rVV10, PBEsol and the LDA: 1 value is off by 39%, 54% and 17%, or with signs 39%, 54% and 17% (mark 30%); the sign is right in 1, 1 and 1 of 1 (mark 100%). That misses.", "Undoped oxides' soft modes at room temperature, in r²SCAN+rVV10, PBEsol and the LDA: 11 values are off by a mean 17%, 27% and 15%, or with signs −14%, −27% and −9% (mark 15%). That misses.", "Undoped oxides' lattice constants at room temperature, in r²SCAN+rVV10, PBEsol and the LDA: 12 values are off by a mean 0.2%, 0.3% and 1.2%, or with signs −0.2%, −0.3% and −1.2% (mark 0.5%). That passes.", "Undoped oxides' optical permittivity, which for the first method is PBEsol's on its structure, in r²SCAN+rVV10, PBEsol and the LDA: 7 values are off by a mean 15%, 16% and 15%, or with signs 15%, 16% and 15% (mark 10%). That misses.", "Undoped oxides' gaps, mostly optical ones, in HSE06, the dielectric-dependent hybrid, r²SCAN+rVV10, PBEsol and the LDA: 18 values are off by a mean 8%, 6%, 29%, 42% and 40%, or with signs −2.6%, 3.0%, −29%, −42% and −40% (mark 10%); 11 changes are off by 38%, 20%, 38%, 48% and 43% of their mean size (mark 50%); the sign is right in 10, 11, 10, 9 and 10 of 11 (mark 80%). That passes.", "Undoped rutile TiO₂ is much too soft here. Its permittivity in r²SCAN+rVV10 is about 270 along a and 440 along c, against a measured 90 and 167 at room temperature, and 115 and 251 at 4 K (Samara and Peercy). So it probably turns polar too readily with strain or dopants. In PBEsol even the stress-free crystal distorts, by its vibration at (½, ½, ¼), which the real one doesn't.", "A ferroelectric cell's permittivity is that of one frozen domain. So a dopant or strain that makes it more polar can lower it here, and yet raise it at room temperature, by bringing the Curie point nearer. No such permittivity has a check against measurements.", "A finer k-mesh moved a soft mode's force constant by up to 0.1 eV/Å² in rutile, anatase and SrTiO₃, which is about 3% of a permittivity of 100, and 30% of one of 1,000. Equivalent axes can differ by as much. Four cases were repeated whole on finer meshes, which moved their gaps by under 1%.", "In the first 63 repeats in Quantum ESPRESSO, with other potentials, PBEsol's 1/ε differed by a median 3%. Soft crystals differed more: KTaO₃'s permittivity was about 330 here and 2,500 there, and BaO's 109 and 75.", "A doped cell is one arrangement, and not an average over them. So the arrangement, and the cell's shape, can decide the sign of a change, and of a trend with the share.", "The learned potential slightly favours polar forms. Of the first 135 cells that were searched again from another seed, two ended lower, by 1 and 4 meV per formula unit. "], "doubts": ["Some of these results are doubtful; see the notes after them."], "static_permittivity_along_a_b_c": {"r²SCAN+rVV10": [69.1, 65.5, 75.0], "PBEsol": [72.0, 65.5, 81.1], "LDA": [69.1, 62.1, 78.2]}, "mean_static_permittivity": {"r²SCAN+rVV10": 69.9, "PBEsol": 72.8, "LDA": 69.8}, "principal_static_permittivities": {"r²SCAN+rVV10": [31.6, 73.3, 105], "PBEsol": [30.2, 78.3, 110], "LDA": [35.5, 76.0, 97.8]}, "optical_permittivity_along_a_b_c": {"PBEsol on the r²SCAN+rVV10 structure": [6.33, 6.27, 7.13], "PBEsol": [6.25, 6.19, 7.06], "LDA": [6.5, 6.42, 7.26]}, "along c (the most polarisable axis in PBEsol)": {"static_permittivity's_numerical_range": {"r²SCAN+rVV10": [72.8, 77.5], "PBEsol": [78.2, 84.3], "LDA": [75.9, 80.7]}, "permittivity_between_fields_of_±1_MV_per_cm": {"r²SCAN+rVV10": 74.8, "PBEsol": 81.1, "LDA": 77.7}, "polarisation_gained_in_each_field_uC_per_cm2": {"r²SCAN+rVV10": [6.39, 6.67], "PBEsol": [6.84, 7.34], "LDA": [6.69, 6.9]}, "energy_stored_in_each_field_J_per_cm3": {"r²SCAN+rVV10": [3.15, 3.36], "PBEsol": [3.37, 3.7], "LDA": [3.31, 3.45]}}, "soft_mode_along_a_b_c_per_cm": {"r²SCAN+rVV10": [176, 176, 104], "PBEsol": [171, 171, 102], "LDA": [181, 181, 105]}, "its_share_of_the_ions'_permittivity": {"r²SCAN+rVV10": [0.58, 0.62, 0.24], "PBEsol": [0.57, 0.64, 0.22], "LDA": [0.46, 0.25, 0.26]}, "the_cell's_lowest_and_highest_optical_vibration_per_cm": {"PBEsol": [46, 3289]}, "gap_eV": {"r²SCAN+rVV10": 2.58, "PBEsol": 2.23, "LDA": 2.18, "HSE06": 3.77, "dielectric-dependent hybrid": 3.59}, "dielectric-dependent_hybrid's_share_of_exact_exchange": 0.152, "space_group": {"r²SCAN+rVV10": "P1, whose arrangement is itself polar", "PBEsol": "P1, whose arrangement is itself polar", "LDA": "P1, whose arrangement is itself polar"}, "a_b_c_A": {"r²SCAN+rVV10": [4.739, 4.619, 3.021], "PBEsol": [4.755, 4.63, 3.01], "LDA": [4.708, 4.55, 2.989]}, "angles_deg": {"r²SCAN+rVV10": [89.7, 89.9, 87.3], "PBEsol": [89.7, 89.9, 87.0], "LDA": [89.7, 90.0, 87.6]}, "volume_per_formula_unit_A3": {"r²SCAN+rVV10": 33.03, "PBEsol": 33.09, "LDA": 31.98}, "mean_polar_shift_of_Ti_along_a_b_c_A": {"r²SCAN+rVV10": [0.043, 0.074, 0.01], "PBEsol": [0.047, 0.08, 0.014], "LDA": [0.037, 0.063, 0.009]}, "polarisation_of_the_ions'_shifts_by_formal_charges_uC_per_cm2": {"r²SCAN+rVV10": 15.3, "PBEsol": 16.5, "LDA": 13.2}, "what_explains_them_in_r²SCAN+rVV10": {"by_element": {"Ti": {"mean_bond_A": 1.938, "shortest_bond_A": 1.843, "coordination": 5.4, "largest_shift_A": 0.25, "mean_PBEsol_born_charge_along_a_b_c_e": [5.77, 5.64, 6.73]}, "Er": {"mean_bond_A": 2.185, "shortest_bond_A": 2.154, "coordination": 6.0, "largest_shift_A": 0.06, "mean_PBEsol_born_charge_along_a_b_c_e": [4.36, 4.21, 5.01]}, "O": {"largest_shift_A": 0.29, "mean_PBEsol_born_charge_along_a_b_c_e": [-2.83, -2.79, -3.28]}, "H": {"mean_bond_A": 0.979, "shortest_bond_A": 0.979, "coordination": 1.0, "largest_shift_A": 0.21, "mean_PBEsol_born_charge_along_a_b_c_e": [0.46, 0.85, 0.36]}}, "framework's_bonds": {"ideal": 48, "lost": 0, "new": 0}, "valence_edge": {"over_the_mean_potential_at_the_oxygen_cores_eV": 122.54, "elements'_shares": {"O": 0.97}}, "conduction_edge": {"over_the_mean_potential_at_the_oxygen_cores_eV": 125.12, "elements'_shares": {"Ti": 0.95, "O": 0.05}}}, "changes": {"from": "rutile TiO₂, stress-free", "1000 over the mean static permittivity": {"r²SCAN+rVV10": 11.2, "PBEsol": 11.6, "LDA": 10.2, "methods_agree_on_the_sign": "yes"}, "the permittivity between fields of ±1 MV/cm along the most polarisable axis": {"r²SCAN+rVV10": -229.2, "PBEsol": -333.9, "LDA": -194.3, "methods_agree_on_the_sign": "yes"}, "the gap, in eV": {"r²SCAN+rVV10": 0.37, "PBEsol": 0.36, "LDA": 0.34, "HSE06": 0.37, "dielectric-dependent hybrid": 0.59, "methods_agree_on_the_sign": "yes"}}, "r²SCAN+rVV10_structure": {"cell_A": [[4.848, 4.728, 0.013], [4.627, -4.507, -0.008], [-4.741, -0.124, -6.045]], "fractional_positions": {"Ti": "0.4024 0.8760 0.7616; 0.1369 0.6288 0.2568; 0.8683 0.3597 0.7287; 0.6254 0.1164 0.2488; 0.0240 0.9991 0.9914; 0.7823 0.7438 0.4975; 0.4659 0.4934 0.0082", "Er": "0.2531 0.2563 0.5004", "O": "0.3951 0.1852 0.7847; 0.3758 0.5991 0.7905; 0.0555 0.7535 0.4978; 0.4325 0.7377 0.5030; 0.0872 0.3146 0.2085; 0.1153 0.9020 0.2151; 0.1877 0.4874 0.9994; 0.8639 0.0662 0.7421; 0.8824 0.6765 0.7441; 0.5705 0.2584 0.4991; 0.9309 0.2372 0.4984; 0.6358 0.4317 0.2585; 0.3082 0.0147 0.0092; 0.6939 0.9826 0.0056; 0.6169 0.8214 0.2592; 0.7918 0.5288 0.9959", "H": "0.7701 0.6791 0.9956"}}, "notes_on_the_results": {"doubts": ["In r²SCAN+rVV10 and PBEsol the cell is polar, so its permittivity may be a frozen ferroelectric's, and far from that at room temperature."]}, "run_times": ["a search with the learned potential PET-MAD, 2 runs (25 atoms): 175 to 211 s each on 16 vCPUs (AMD EPYC).", "a search with the learned potential PET-MAD, 2 runs (25 atoms): 167 to 177 s each on 32 vCPUs (AMD EPYC, Intel Xeon).", "PBEsol relaxation in VASP, 6 runs (25 atoms): 264 to 875 s each on 16 vCPUs (AMD EPYC, Intel Xeon).", "PBEsol forces on displaced atoms in VASP, 18 runs (25 atoms): 699 to 1,632 s each on 16 vCPUs (AMD EPYC, Intel Xeon).", "r²SCAN+rVV10 relaxation in VASP, 3 runs (25 atoms): 1,051 to 1,605 s each on 16 vCPUs (AMD EPYC, Intel Xeon).", "PBEsol permittivity and Born charges by perturbation theory in VASP, 3 runs (25 atoms): 716 to 1,228 s each on 16 vCPUs (AMD EPYC, Intel Xeon).", "r²SCAN+rVV10 forces on displaced atoms in VASP, 10 runs (25 atoms): 539 to 1,344 s each on 16 vCPUs (AMD EPYC, Intel Xeon).", "r²SCAN+rVV10 relaxation under constant forces in VASP, 2 runs (25 atoms): 1,365 to 1,569 s each on 16 vCPUs (AMD EPYC, Intel Xeon).", "r²SCAN+rVV10 levels on a fine mesh in VASP (25 atoms): 570 s on 16 vCPUs (AMD EPYC).", "PBEsol relaxation under constant forces in VASP, 2 runs (25 atoms): 275 to 425 s each on 16 vCPUs (AMD EPYC, Intel Xeon).", "PBEsol levels on a fine mesh in VASP, 3 runs (25 atoms): 220 to 346 s each on 16 vCPUs (AMD EPYC, Intel Xeon).", "LDA relaxation in VASP, 2 runs (25 atoms): 310 to 458 s each on 16 vCPUs (AMD EPYC, Intel Xeon).", "LDA forces on displaced atoms in VASP, 9 runs (25 atoms): 109 to 876 s each on 16 vCPUs (AMD EPYC, Intel Xeon).", "LDA permittivity and Born charges by perturbation theory in VASP (25 atoms): 1,034 s on 16 vCPUs (AMD EPYC).", "LDA relaxation under constant forces in VASP, 2 runs (25 atoms): 344 to 413 s each on 16 vCPUs (AMD EPYC, Intel Xeon).", "LDA levels on a fine mesh in VASP (25 atoms): 434 s on 16 vCPUs (AMD EPYC).", "HSE06 single point in VASP, 2 runs (25 atoms): 671 to 707 s each on 32 vCPUs (AMD EPYC, Intel Xeon).", "dielectric-dependent hybrid single point in VASP (25 atoms): 729 s on 32 vCPUs (AMD EPYC)."]}